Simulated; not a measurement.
{"film": "organosilicate glass (SiCOH) with two methyl groups to three Si", "gas": "CO", "method": "Plane-wave PAW DFT in VASP 6.6.1, at Γ, in fixed periodic cells with one neutral molecule or atom of the gas. The learned potential PET-MAD-S 1.6, with D3, proposed the sites and paths, and chose the optimiser's steps. Any structure here was then relaxed on r²SCAN+rVV10's own forces, with a cutoff of 400 eV and VASP's standard PAW datasets for most non-metals. Those settings also gave the vibrations, and leave multiple bonds such as N₂'s about 1% too long. Energies are single points at those structures, with more accurate datasets and a cutoff of 600 eV, in r²SCAN+rVV10, rev-vdW-DF2, PBE0-D3(BJ) and r²SCAN. The last lacks long-range dispersion, and any of them may prefer another site or path than the first's. Spin is assumed to be absent. Energies have no zero-point or thermal term, unless they say so.", "cells": "The film is modelled by 5 periodic cells, with no surface, which were chosen from 12 for a low energy and a wide gap. Each was built from chosen groups, with no dangling bond, by Wooten, Winer and Weaire's bond switching on our own rough springs, at a chosen 1.45 g/cm³, so its chemistry is assumed, and a deposited film has more defects. The learned potential PET-MAD-S 1.6 then relaxed each, with or without a brief anneal, and kept whichever of 50 or more local disturbances lowered it, and r²SCAN+rVV10 relaxed it to zero stress. This case tried 5 of them, with their atoms relaxed again in VASP.", "check_against_measurements": "This case has no verdict of its own. r²SCAN+rVV10's medians, with zero-point energy, were compared with measurements by marks that were set beforehand. Plain, melt-quenched amorphous SiO₂ passes, against silica glass. For He, Ne, H₂, O₂, Ar and N₂ the barriers to diffusion are off by 0.11 eV (14%) on average, and the permeabilities, at 200 to 1,000 °C, by a factor of 5. With Kr too, the permeabilities' activation energies are off by 0.16 eV (19%). Ar's barriers are too high, and O₂'s and N₂'s too low. SiO₂ of ordinary density that was built by bond switching is too open: its permeabilities are about 30 times too high, and their activation energies just miss their mark of 25%. A looser set of four barriers to diffusion, whose real films may differ from these cells, is off by 44%, and misses its mark of 35%. He's in amorphous ZrSiO₄ is within 1%, and water's is too low by under 10% in SiO₂ and by about a quarter in porous SiCOH, but H₂'s in hydrogenated carbon is six times too high. Against membranes that probably have pores or defects, with no mark, the activation energies of He and H₂ in SiC:H are six to eight times too high, and in the most methylated SiCOH, He's is about 20% too high and CO₂'s a third of the measured one. So a deposited film may pass a gas far more easily than these cells do.", "known_errors": "These are of the barrier to permeation in r²SCAN+rVV10, with percentages of the values' mean size. A case's cells scatter by 0.42 eV (37%) on average, as a standard deviation, so a median of five is itself rough. In cells of 22 films, nearly all of light elements, eight k-points or single points in a second code (our DFT code) each moved it by under 0.01 eV (under 1%) on average. Relaxing at the final settings moved it by 0.02 eV (1%), mostly through one cell that fell by a fifth. In the learned potential, eight copies of the cell with one molecule lowered it by 0.04 eV (3%) on average, and by up to 0.12 eV, in the 20 that converged. A harder search from another seed gave the same value, to 0.03 eV, in 24 of 28 cells, a lower one in two, a higher one in one, and no path in one. ", "film_alone": {"atoms_in_a_cell": {"Si": 27, "C": 18, "O": 45, "H": 54}, "density_g_per_cm3": 1.61, "median_gap_at_Γ_eV": {"r²SCAN+rVV10": 6.12, "rev-vdW-DF2": 5.34, "PBE0-D3(BJ)": 7.88, "r²SCAN": 6.26}}, "definitions": "A cell's path is the lowest that was found on which the gas can go on without end, in any one direction, through the periodic film. A window is a narrow place between two voids, and a top is a maximum of the energy along a path. The barrier to permeation is the highest top's energy minus the free gas's, and is negative where the whole path lies below that. The barrier to diffusion is that top's energy minus the cell's lowest site's, for a gas that has come to equilibrium among the sites. The gas has to stay whole, with no new covalent bond, though it may bind to a metal's ion, and H₂O, NH₃, HF and H₂ to any cation. Nothing here includes pinholes, cracks, grain boundaries, pores wider than a cell or transport after a reaction, any of which can carry far more in a real film. The potential searched the windows, dropping any hop in which the gas reacts, and it alone shows that a path joins up. DFT converged those of its tops that could be the highest, and their rivals, and then relaxed to both sides of the highest. A ring is a loop of the film's bonds at that top. The gas is followed in straight lines from the top to the minima on both sides, and may cross the smallest ring well before or after the top, which counts only if that ring is still whole. A larger ring is also named if one was found around the gas at the top. A top's lowest vibration is taken for the one along the path, and is left out. The gas's vibrations are harmonic, with the film held. One whose force constant is negative or under 0.05 eV/Å² is listed as soft, and is raised to that wherever it's used. The film's strain energy is that of its atoms as they stand, with the gas taken away, minus the relaxed film's. Two of the film's atoms count as bonded up to 0.33 Å beyond their covalent radii's sum, but not a metal to a metal, Si or Ge, nor two cations that only share an edge. A bond is listed as broken or made only if their distance also changes by more than 0.5 Å.", "cells_with_a_value": 5, "doubts": ["Some of these results are doubtful; see the notes after them."], "median_barrier_to_permeation_eV": {"r²SCAN+rVV10": 0.13, "rev-vdW-DF2": 0.24, "PBE0-D3(BJ)": 0.15, "r²SCAN": 0.33}, "methods_with_dispersion_agree_on_that": {"on_the_sign": true, "spread_eV": 0.11, "as_a_percent_of_r²SCAN+rVV10's": 85}, "median_barrier_to_diffusion_eV": {"r²SCAN+rVV10": 0.4, "rev-vdW-DF2": 0.46, "PBE0-D3(BJ)": 0.4, "r²SCAN": 0.38}, "r²SCAN+rVV10's_medians_with_the_gas's_zero-point_energy_eV": {"permeation": 0.16, "diffusion": 0.4}, "rough_permeability": {"about": "By transition-state theory at each cell's highest top alone: (kT/h) × (q_top/q_gas) × exp(−E/kT) × L²/(3V) ÷ RT. E is the barrier to permeation with no zero-point energy, L the path's repeat and V the cell's volume. q_top is the partition function of the gas's vibrations there, less the lowest, and q_gas the free ideal gas's in a unit volume, both from the bottoms of their wells. Every method takes r²SCAN+rVV10's vibrations. For a dilute gas, the flux through a film is this times the difference in pressure, divided by the thickness. It leaves out other paths and tops, tunnelling, the film's own motion and any change in the film on heating. It's therefore uncertain by a power of ten at best, and by many where the barrier is high, the film is cold or the cells differ.", "median_log10_of_mol_per_m_s_Pa": {"25 °C": {"r²SCAN+rVV10": -17.8, "rev-vdW-DF2": -19.5, "PBE0-D3(BJ)": -18.0, "r²SCAN": -21.2}, "200 °C": {"r²SCAN+rVV10": -16.6, "rev-vdW-DF2": -17.7, "PBE0-D3(BJ)": -16.8, "r²SCAN": -18.8}, "400 °C": {"r²SCAN+rVV10": -16.0, "rev-vdW-DF2": -16.8, "PBE0-D3(BJ)": -16.1, "r²SCAN": -17.5}}, "r²SCAN+rVV10's_in_each_cell": {"25 °C": [-24.0, -15.2, -17.8, -14.0, -18.7], "200 °C": [-20.7, -14.7, -16.6, -14.0, -17.1], "400 °C": [-19.0, -14.4, -16.0, -13.9, -16.2]}}, "by_cell": {"cell 1": {"search": "The potential tried 74 windows and relaxed 50 hops among 96 sites, in 38,330 force calls. The path repeats after 12.1 Å. DFT was run at 1 of its 2 tops, and at 5 of rival paths.", "highest_top": {"energy_above_the_free_gas_eV": {"r²SCAN+rVV10": 0.48, "rev-vdW-DF2": 0.55, "PBE0-D3(BJ)": 0.48, "r²SCAN": 0.69}, "r²SCAN+rVV10": {"it_is": "a converged saddle", "zero-point_energy_above_the_free_gas's_eV": 0.04, "gas's_wavenumbers_per_cm": [130, 130, 190, 210, 2180], "gas's_bonds_Å": [1.136], "nearest_contacts_Å": "O···H 2.24, C···H 2.33, C···H 2.34, O···H 2.44, O···H 2.46, C···H 2.58", "gas's_Bader_charge": -0.02, "from_its_centre_to_the_untouched_film's_nearest_atom_Å": 1.86, "film's_largest_move_Å": "H 0.59", "film's_strain_energy_eV": 0.32, "film's_bonds_changed": "none", "gas's_atoms_from_its_centre_Å": "O -0.01 0.05 0.48; C 0.02 -0.06 -0.65", "film's_atoms_within_4_Å_of_that_centre": "H -2.18 -0.48 0.60; H 2.16 -0.93 -0.32; H -0.67 2.10 -1.20; H -0.76 2.37 0.56; H 1.44 -1.87 1.00; H 2.19 1.70 0.14; H -0.81 -2.48 -1.01; C 2.37 -1.63 0.48; C -0.73 2.86 -0.42; H -2.99 0.95 -0.09; C -3.10 0.10 0.58; H -2.54 -2.10 -1.05; H 3.04 -1.14 1.18; H 0.19 3.46 -0.47; C -1.81 -2.90 -0.88; H 3.43 0.81 -0.76; C 3.20 1.76 -0.27; O -1.98 -2.49 1.93; H -0.69 0.49 -3.72; H -0.18 -0.88 3.74; H -3.89 -0.56 0.20; H -0.19 2.33 3.21; H 1.52 2.42 2.76"}}, "barrier_to_diffusion_eV": {"r²SCAN+rVV10": 0.68, "rev-vdW-DF2": 0.71, "PBE0-D3(BJ)": 0.68, "r²SCAN": 0.68}, "the_step_across_that_top_in_r²SCAN+rVV10": {"gas's_move_Å": 8.4, "film's_largest_move_Å": 0.4, "smallest_ring_found_that_the_gas_passes_through": "our search found none, but can miss a large one", "top_above_the_minima_on_its_two_sides,_at_the_relaxations'_settings_eV": [0.71, 0.66]}}, "cell 2": {"search": "The potential tried 72 windows and relaxed 110 hops among 68 sites, in 42,987 force calls. The path repeats after 17.4 Å. DFT was run at 7 of its 11 tops, and at 9 of rival paths.", "highest_top": {"energy_above_the_free_gas_eV": {"r²SCAN+rVV10": 0.03, "rev-vdW-DF2": 0.06, "PBE0-D3(BJ)": 0.02, "r²SCAN": 0.2}, "r²SCAN+rVV10": {"it_is": "the highest of a few structures that were relaxed across the path, as no saddle converged near the proposed one", "zero-point_energy_above_the_free_gas's_eV": 0.03, "gas's_wavenumbers_per_cm": [50, 80, 120, 170, 2180], "gas's_bonds_Å": [1.137], "nearest_contacts_Å": "C···H 2.38, C···H 2.57, O···H 2.61, C···H 2.72, O···H 2.94, O···H 2.96", "gas's_Bader_charge": -0.02, "from_its_centre_to_the_untouched_film's_nearest_atom_Å": 2.22, "film's_largest_move_Å": "H 1.11", "film's_strain_energy_eV": 0.12, "film's_bonds_changed": "none", "gas's_atoms_from_its_centre_Å": "O 0.40 -0.18 0.21; C -0.54 0.23 -0.28", "film's_atoms_within_4_Å_of_that_centre": "H 0.17 -0.37 -2.47; H -1.33 1.14 1.99; H -1.66 -0.60 2.06; H 2.44 1.07 1.27; H 1.39 0.89 -2.68; C -1.75 0.35 2.60; H 0.40 2.92 1.14; C 1.07 -0.09 -3.03; H -2.00 -2.18 -1.36; H 1.41 -2.93 0.24; H 2.78 -0.53 1.94; H 1.85 -0.82 -2.80; H -0.22 -3.49 -0.12; H 0.88 -3.09 -1.45; C 2.87 0.55 2.12; C 0.82 -3.54 -0.45; H -3.52 0.42 -1.00; C -0.42 3.65 1.15; H -0.77 3.79 0.12; H -1.25 3.23 1.74; H -2.81 0.56 2.74"}}, "barrier_to_diffusion_eV": {"r²SCAN+rVV10": 0.34, "rev-vdW-DF2": 0.34, "PBE0-D3(BJ)": 0.33, "r²SCAN": 0.3}, "the_step_across_that_top_in_r²SCAN+rVV10": {"gas's_move_Å": 2.1, "film's_largest_move_Å": 1.7, "smallest_ring_found_that_the_gas_passes_through": "our search found none, but can miss a large one", "top_above_the_minima_on_its_two_sides,_at_the_relaxations'_settings_eV": [0.06, 0.09]}}, "cell 3": {"search": "The potential tried 71 windows and relaxed 37 hops among 94 sites, in 27,922 force calls. The path repeats after 12.3 Å. DFT was run at 2 of its 4 tops, and at 1 of rival paths.", "highest_top": {"energy_above_the_free_gas_eV": {"r²SCAN+rVV10": 0.13, "rev-vdW-DF2": 0.24, "PBE0-D3(BJ)": 0.15, "r²SCAN": 0.33}, "r²SCAN+rVV10": {"it_is": "a converged saddle", "zero-point_energy_above_the_free_gas's_eV": 0.03, "gas's_wavenumbers_per_cm": [110, 120, 120, 170, 2170], "gas's_bonds_Å": [1.137], "nearest_contacts_Å": "C···H 2.44, C···H 2.47, O···H 2.54, O···H 2.69, O···H 2.78, O···H 2.93", "gas's_Bader_charge": -0.02, "from_its_centre_to_the_untouched_film's_nearest_atom_Å": 1.86, "film's_largest_move_Å": "H 1.33", "film's_strain_energy_eV": 0.21, "film's_bonds_changed": "none", "gas's_atoms_from_its_centre_Å": "O 0.16 0.43 -0.16; C -0.22 -0.57 0.21", "film's_atoms_within_4_Å_of_that_centre": "H 1.17 -2.01 -1.23; H -2.03 1.70 -0.12; H 0.32 -1.07 -2.49; H -2.47 -0.78 1.13; H 2.19 1.65 1.14; H 2.63 -0.05 1.36; H -1.80 1.76 -1.87; C 0.99 -1.91 -2.31; O -0.27 1.55 2.75; C 2.43 0.89 1.89; C -2.52 1.92 -1.07; Si 1.07 0.70 3.12; O 0.65 -0.88 3.28; H 1.50 -2.87 1.27; H 3.08 0.08 -1.91; H 1.95 -1.71 -2.79; C -3.40 -1.10 1.61"}}, "barrier_to_diffusion_eV": {"r²SCAN+rVV10": 0.4, "rev-vdW-DF2": 0.46, "PBE0-D3(BJ)": 0.4, "r²SCAN": 0.38}, "the_step_across_that_top_in_r²SCAN+rVV10": {"gas's_move_Å": 5.7, "film's_largest_move_Å": 1.9, "smallest_ring_found_that_the_gas_passes_through": "our search found none, but can miss a large one", "top_above_the_minima_on_its_two_sides,_at_the_relaxations'_settings_eV": [0.2, 0.36]}}, "cell 4": {"search": "The potential tried 72 windows and relaxed 86 hops among 81 sites, in 38,855 force calls. The path repeats after 12.3 Å. DFT was run at 4 of its 8 tops, and at 9 of rival paths.", "highest_top": {"energy_above_the_free_gas_eV": {"r²SCAN+rVV10": -0.04, "rev-vdW-DF2": -0.01, "PBE0-D3(BJ)": -0.09, "r²SCAN": 0.11}, "r²SCAN+rVV10": {"it_is": "the highest of a few structures that were relaxed across the path, as no saddle converged near the proposed one", "zero-point_energy_above_the_free_gas's_eV": 0.02, "gas's_wavenumbers_per_cm": [60, 80, 80, 140, 2170], "gas's_bonds_Å": [1.137], "nearest_contacts_Å": "C···H 2.48, O···H 2.68, O···H 2.85, O···H 2.89, C···O 3.02, O···H 3.46", "gas's_Bader_charge": -0.01, "from_its_centre_to_the_untouched_film's_nearest_atom_Å": 1.91, "film's_largest_move_Å": "H 1.35", "film's_strain_energy_eV": 0.14, "film's_bonds_changed": "none", "gas's_atoms_from_its_centre_Å": "O 0.32 -0.36 0.06; C -0.43 0.48 -0.08", "film's_atoms_within_4_Å_of_that_centre": "H 0.78 1.96 -1.67; H 0.97 0.17 2.61; H -0.79 -1.73 -2.17; H -1.04 -0.94 2.55; O -2.92 -1.22 0.03; H 1.58 1.82 2.42; C 1.16 1.11 3.14; C -1.57 -2.49 -2.13; C -1.95 -1.54 2.68; H 3.18 1.83 0.48; Si -3.28 -0.90 1.58; C 1.12 2.74 -2.35; H -1.22 -3.31 -1.49; O -1.50 2.13 2.87; H 1.12 3.60 1.01; O -3.41 0.70 1.77; Si -3.15 -1.79 -1.47; H -1.69 -2.58 2.49; H 1.23 -3.08 2.21"}}, "barrier_to_diffusion_eV": {"r²SCAN+rVV10": 0.16, "rev-vdW-DF2": 0.21, "PBE0-D3(BJ)": 0.15, "r²SCAN": 0.17}, "the_step_across_that_top_in_r²SCAN+rVV10": {"gas's_move_Å": 8.0, "film's_largest_move_Å": 0.5, "smallest_ring_found_that_the_gas_passes_through": "our search found none, but can miss a large one", "top_above_the_minima_on_its_two_sides,_at_the_relaxations'_settings_eV": [0.16, 0.14]}}, "cell 5": {"search": "The potential tried 73 windows and relaxed 61 hops among 125 sites, in 36,867 force calls. The path repeats after 16.9 Å. DFT was run at 5 of its 6 tops, and at 3 of rival paths.", "highest_top": {"energy_above_the_free_gas_eV": {"r²SCAN+rVV10": 0.2, "rev-vdW-DF2": 0.27, "PBE0-D3(BJ)": 0.21, "r²SCAN": 0.4}, "r²SCAN+rVV10": {"zero-point_energy_above_the_free_gas's_eV": 0.03, "gas's_wavenumbers_per_cm": [90, 140, 140, 160, 2180], "gas's_bonds_Å": [1.136], "nearest_contacts_Å": "O···H 2.39, C···H 2.45, C···H 2.69, C···H 2.70, C···H 2.73, C···H 2.95", "gas's_Bader_charge": -0.01, "from_its_centre_to_the_untouched_film's_nearest_atom_Å": 1.38, "film's_largest_move_Å": "H 1.44", "film's_strain_energy_eV": 0.29, "film's_bonds_changed": "none", "gas's_atoms_from_its_centre_Å": "O -0.06 0.37 0.31; C 0.07 -0.50 -0.41", "film's_atoms_within_4_Å_of_that_centre": "H -1.95 1.34 -0.78; H 2.65 -0.16 0.45; H 1.08 1.42 -2.04; H -1.37 -2.42 0.05; H 2.07 -1.80 0.84; H -2.72 -0.17 -1.31; C 2.68 -0.96 1.19; H 2.53 1.50 -1.01; O 0.53 -0.61 3.05; C -2.65 0.91 -1.49; C 2.17 1.38 -2.04; H 2.48 0.40 -2.42; Si 2.14 -0.43 2.86; C -2.16 -2.84 0.68; H 2.17 -2.06 -2.18; H -2.96 -2.10 0.77"}}, "barrier_to_diffusion_eV": {"r²SCAN+rVV10": 0.48, "rev-vdW-DF2": 0.52, "PBE0-D3(BJ)": 0.48, "r²SCAN": 0.47}, "the_step_across_that_top_in_r²SCAN+rVV10": {"gas's_move_Å": 6.5, "film's_largest_move_Å": 1.8, "smallest_ring_found_that_the_gas_passes_through": "our search found none, but can miss a large one", "top_above_the_minima_on_its_two_sides,_at_the_relaxations'_settings_eV": [0.35, 0.48]}}}, "notes_on_the_results": {"doubts": ["The search in cell 2 stopped at its limit, so a lower path is more likely to have been missed there.", "In cell 5, r²SCAN+rVV10 confirmed no saddle at 2 of the path's tops, and slid well aside and below the proposal there, so the value may be too low."]}, "run_times": ["r²SCAN+rVV10 relaxation and vibrations of the free gas, in VASP (2 atoms): 667 s on 16 vCPUs (AMD EPYC).", "single points in r²SCAN+rVV10, then rev-vdW-DF2, then r²SCAN, then PBE0-D3(BJ), in VASP, 16 runs (2 to 146 atoms): 187 to 2,418 s each on 16 vCPUs (AMD EPYC, Intel Xeon).", "r²SCAN+rVV10 relaxation of the film alone, in VASP, 10 runs (144 atoms): 234 to 839 s each on 16 vCPUs (AMD EPYC, Intel Xeon).", "the search for sites and paths with the learned potential PET-MAD-S 1.6, 5 runs (146 atoms): 6,146 to 8,549 s each on 16 vCPUs (AMD EPYC, Intel Xeon).", "r²SCAN+rVV10 relaxation of the gas at a site, in VASP, 20 runs (146 atoms): 213 to 1,213 s each on 16 vCPUs (AMD EPYC, Intel Xeon).", "r²SCAN+rVV10 search for the saddle at a top, in VASP, 46 runs (146 atoms): 506 to 2,921 s each on 16 vCPUs (AMD EPYC, Intel Xeon).", "r²SCAN+rVV10 relaxations from both sides of the highest top, in VASP, 5 runs (146 atoms): 1,184 to 2,540 s each on 16 vCPUs (AMD EPYC, Intel Xeon).", "single points in r²SCAN+rVV10, in VASP, 10 runs (144 atoms): 259 to 519 s each on 16 vCPUs (AMD EPYC, Intel Xeon).", "r²SCAN+rVV10 vibrations of the gas in the held film, in VASP, 10 runs (146 atoms): 557 to 1,050 s each on 16 vCPUs (AMD EPYC, Intel Xeon)."]}